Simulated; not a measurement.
{"formula": "ScF3", "space_group": "Pm-3m", "property": "the elastic constants, and the bulk, shear and Young's moduli", "method": {"name": "small strains, starting from the crystal as relaxed in vdW-DF3-opt2", "program": "VASP 6.6.1", "run_in": "vdW-DF3-opt2", "as_run": ["VASP strained the relaxed crystal, in vdW-DF3-opt2."], "in_general": "The cell is strained slightly along each independent direction, its atoms are relaxed, and the elastic constants are read from the stresses, in the ground state's own method and magnetic order. The moduli are Hill's means for a dense polycrystal at 0 K. They say how a perfect crystal gives at first, and nothing of when it yields or breaks. Our DFT code, VASP or ABINIT gives the forces and stresses, and our own scripts fit the constants to them. Outside our DFT code they also relax the atoms, and they correct VASP's stress for its cutoff."}, "notes": ["VASP strained the relaxed crystal, in vdW-DF3-opt2."], "caution": "Some of these results are doubtful; see the notes after them.", "structure": {"cell": {"a": 4.036}, "sites": [["Sc", "1a", 0, 0, 0], ["F", "3d", 0.5, 0, 0]], "relaxed_in": "vdW-DF3-opt2", "starting_structure": "a measured one from the Crystallography Open Database"}, "values": {"bulk_modulus_in_GPa": 94, "shear_modulus_in_GPa": 42, "Young's_modulus_in_GPa": 111}, "notes_on_the_results": {"notes": ["Elastic constants in GPa (atoms relaxed under strains of about 1%): C₁₁ = 247, C₁₂ = 18.1, C₄₄ = 18.5.", "A polycrystal, by Hill's mean: bulk modulus 94.4 GPa, shear modulus 42.4 GPa, Young's modulus 111 GPa, Poisson's ratio 0.30. The crystal is so anisotropic that the mean is only a rough guide, since Reuss's and Voigt's bounds put the shear modulus between 27.8 and 56.9 GPa."]}, "run_times": {"this_calculation": ["The learned potential PET-OMat, finite-difference Hessian to precondition DFT's relaxation, 2 runs (4 atoms): 1 s each on 4 vCPUs (Intel Xeon).", "VASP, vdW-DF3-opt2 relaxation in a fixed cell for the elastic constants, 2 runs (4 atoms, 7×7×7 k-mesh, 1 step): 30 to 31 s each on 16 vCPUs (Intel Xeon).", "Together these used 16 vCPU-minutes."]}}